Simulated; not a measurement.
{"formula": "SnTe", "space_group": "Pnma", "property": "lattice thermal conductivity", "of": {"temperature_K": 600}, "method": {"name": "the phonons' Boltzmann equation with three-phonon, four-phonon and isotope scattering, and wave-like tunnelling between branches, on forces from r²SCAN+rVV10", "program": "The DFT code, phono3py 4.13 and FourPhonon 1.3, with our own scripts for the force constants", "known_error": "In our tests near 300 K, some in PBEsol, crystals that were too anharmonic for this method or had imaginary modes came out at 0.3 to 4 times the measured value."}, "notes": ["Wavevectors q are in the reciprocal axes of the conventional cell.", "The values leave out spin–orbit coupling."], "caution": "Some of these results are doubtful; see the notes after them.", "structure": {"cell": {"a": 12.256, "b": 4.429, "c": 4.748}, "sites": [["Sn", "4c", 0.12, 0.25, 0.0922], ["Te", "4c", 0.358, 0.25, 0.0112]], "relaxed_in": "r²SCAN+rVV10", "starting_structure": "a calculated one from the Open Quantum Materials Database"}, "values": {"conductivity_W_per_m_K": null}, "ground_state": {"method": "r²SCAN+rVV10", "program": "dft", "energy_above_hull_meV_per_atom": 13, "magnetic_order": "none"}, "notes_on_the_results": {"notes": ["The conductivity isn't settled, since in displacements as large as thermal motion's at 600 K the cubic forces are 33.9% of the harmonic ones, and we trust force constants of the lattice at rest only up to 30%. Its phonons' widths are on average 5.0% of their frequencies. The fitted force constants give no imaginary phonon.", "The solution itself came to 0.62 W/(m K), as a mean over directions. That and the figures below may be far off, and count as no values. In our tests, crystals that were too anharmonic mostly came out at 0.4 to 0.9 times their measured conductivities, but CuI at 4 times. The force constants were fitted to the forces in 140 randomly displaced supercells, with Born charges found by perturbation theory with r²SCAN.", "By direction, the solution came to 0.33 W/(m K) along a, 0.92 along b and 0.60 along c. Across weak bonds the value is the least sure: in three layered crystals, other random supercells moved it by 11 to 24%, and the ratio of the best direction to the worst by up to 37%.", "The heat capacity is 1.28 MJ/(m³ K). In displacements as large as classical thermal motion's, the cubic forces are 34% of the harmonic ones. The strongest bonds set that figure, which says little of a loosely held atom. Over all the modes, most of which carry little heat, the phonons' widths are on average 5.0% of their frequencies, and would be 2.5% without four-phonon scattering. Four-phonon collisions make 35% of the scattering of those that carry the heat.", "Half of the heat is carried by phonons below 33 cm⁻¹, and nine tenths below 106, in a spectrum that reaches 150 and whose widest gap runs from 78 to 91. Half is carried by free paths of over 4.4 nm, in modes that hold 3.6% of the heat capacity. Half is carried by phonons that are faster than 1.2 km/s, and half by those that live longer than 3.6 ps. These medians follow whichever modes still carry the heat, so more scattering can raise them. Those figures are of the mean over directions. In the worst one, half of the heat is carried by modes that hold 0.53% of the heat capacity, and the carriers' velocities have a median component that way of 0.99 km/s, and their lifetimes a median of 5.2 ps. In the best, those are 2.3%, 1.1 km/s and 3.7 ps.", "By frequency, in steps of 20 cm⁻¹ from zero, the shares of the heat are 25, 38, 20, 7, 0, 5 and 5%, with 1% above 140. By branch, counted from the lowest at each wavevector, the first 6 carry 20, 17, 14, 7, 8 and 4%, and the other 18 together 29%.", "These are the 8 modes with the largest shares of the heat on this mesh of 1,275 wavevectors, each with its number of equivalent wavevectors, its frequency, speed and lifetime, and their joint share: branch 3 at q = (0, 1/17, 0), ×2, 14 cm⁻¹, 3.2 km/s, 24 ps, 1.9%; branch 4 at q = (1/5, 1/17, 1/15), ×8, 23 cm⁻¹, 2.8 km/s, 6.6 ps, 1.4%; branch 3 at q = (1/5, 1/17, 0), ×4, 17 cm⁻¹, 2.3 km/s, 15 ps, 1.3%; branch 3 at q = (1/5, 0, 1/15), ×4, 18 cm⁻¹, 2.4 km/s, 12 ps, 1.0%; branch 3 at q = (0, 1/17, 1/15), ×4, 22 cm⁻¹, 3.2 km/s, 6.5 ps, 1.0%; branch 1 at q = (1/5, 1/17, 1/15), ×8, 9 cm⁻¹, 1.3 km/s, 20 ps, 0.9%; branch 2 at q = (1/5, 0, 0), ×2, 8 cm⁻¹, 1.4 km/s, 42 ps, 0.9%; branch 1 at q = (1/5, 0, 0), ×2, 6 cm⁻¹, 1.1 km/s, 67 ps, 0.9%. The modes nearest Γ also stand for the longer waves that the mesh misses, so their shares, and those of the lowest frequencies, depend on the mesh. The four-phonon rates are sampled at random, so the lifetime and share of a mode that is scattered mostly that way can be far off.", "It would be 72% higher without four-phonon scattering, 1% higher with one isotope of each element, and 2% lower by relaxation times, which treat every collision as resisting the flow. The rise without four-phonon scattering is more than those collisions' share suggests, partly since it rests on modes with little other scattering, which are sampled coarsely. Tunnelling between modes gives 13% of it, or 0.08 W/(m K), which is left out of the shares of the heat above. Our own correction for the longest sound waves, which phono3py's mesh samples poorly, gives 6% of the conductivity. In grains of 100 nm, whose walls scatter every phonon, it is 0.56 W/(m K), or 90% as much. Of the heat in those grains, tunnelling aside, half is carried below 35 cm⁻¹ and nine tenths below 109, and the lowest three branches carry 48%. With the bulk crystal's tunnelling, the conductivity within such a grain is 0.30 W/(m K) along a, 0.84 along b and 0.56 along c. Tunnelling isn't calculated again for the mean values without four-phonon scattering, with one isotope of each element and in grains, but is held at 0.08 W/(m K).", "By the fitted force constants, the lowest optical mode at Γ is 21 cm⁻¹, moving the atoms mostly along b, with 51% of its kinetic energy on Sn and 49% on Te; and the lowest mode of the waves that double the cell, at q = (1/2, 0, 0), is 14 cm⁻¹, moving the atoms mostly along b, with 50% of its kinetic energy on Sn and 50% on Te. Under 40 cm⁻¹ the fit can be off by tens of cm⁻¹, and can hide a weak instability.", "At 600 K its phonons are strongly damped. Heat then also shifts their frequencies, which is left out, and can change the value by a third or more.", "A separate calculation of its harmonic spectrum, by frozen waves, found no imaginary mode at its own wavevectors.", "The remaining notes are on the crystal's structure and ground state.", "The crystal lies 13 meV per atom above another structure of this formula, a measured one (COD 4031692) in space group Fm-3m.", "In r²SCAN+rVV10, a gap as narrow as this crystal's is often half the real one, or less."]}, "run_times": {"this_property": ["Drawing of randomly displaced supercells: 1 s on 4 vCPUs (AMD EPYC).", "r²SCAN+rVV10 single point, 144 runs: from 11 s (24 atoms, 12 k-points) to 45 s (40 atoms, 24 k-points) on 16 vCPUs (AMD EPYC), summing to 55 min.", "r²SCAN DFPT permittivity and Born charges with their ground state (8 atoms, 168 k-points, further k-points of its own for the field's response): 66 s on 16 vCPUs (AMD EPYC).", "phono3py and FourPhonon, phonon Boltzmann transport with three-phonon scattering and randomly sampled four-phonon processes, after a fit of force constants to given forces (8 atoms, 1,275 three-phonon q-points): 5.0 min on 16 vCPUs (AMD EPYC).", "Together these used 16 vCPU-hours."]}}